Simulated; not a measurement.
{"formula": "In3GaBi", "space_group": "P2_1/m", "property": "relaxed structure and formation energy", "method": {"name": "r²SCAN+rVV10", "program": "dft"}, "notes": ["DFT took every step of the relaxation. No distortion of lower symmetry was looked for, except any that an order of spins or orbitals brings, so the crystal may be unstable against one.", "The values with spin–orbit coupling rest on a further run, with no atom moved. All the others leave it out.", "The hull is built from a list of measured and predicted phases of these elements, in the same method. Most of those were relaxed by a learned potential and then loosely by DFT, which in a few left the potential's cell as it was.", "Without spin–orbit coupling, which lowers free atoms of Tl, Pb, Bi and Po, the cohesive energy is too high.", "The states at the Fermi level are averaged over about 0.1 eV.", "A label such as In1 counts that element's sites, in the structure's order.", "The formation energy is relative to fcc In, α-Ga and rhombohedral Bi.", "Our list of phases has no other structure of this formula, so none was compared."], "caution": "Some of these results are doubtful; see the notes after them.", "values": {"formation_energy_eV_per_atom": 0.042, "energy_above_hull_meV_per_atom": 58, "cohesive_energy_eV_per_atom": 2.66, "band_gap_eV": 0.0, "states_at_fermi_level_per_eV_per_atom": 0.34, "unenhanced_sommerfeld_coefficient_mJ_per_K2_per_mol_of_atoms": 0.8, "density_g_per_cm3": 7.8, "volume_Å3_per_atom": 26.55, "magnetic_order": "none", "formation_energy_with_spin_orbit_eV_per_atom": 0.045, "band_gap_with_spin_orbit_eV": 0.0, "states_at_fermi_level_with_spin_orbit_per_eV_per_atom": 0.36, "dimensions_of_bonding": 3, "is_polar": false, "nearest_neighbours_Å": {"Ga–Ga": 2.68, "In–Ga": 2.86, "In–Bi": 3.15}, "neighbours": {"In1": "1 Ga at 2.86 Å, 4 In (2 at 3.03 and 2 at 3.14 Å) and 3 Bi (2 at 3.47 and 1 at 3.48 Å)", "In2": "3 Ga (2 at 2.97 and 1 at 3.06 Å), 3 Bi (2 at 3.15 and 1 at 3.16 Å) and 4 In (2 at 3.52 and 2 at 3.53 Å)", "In3": "3 Ga (1 at 3.04 and 2 at 3.36 Å), 4 In (2 at 3.14 and 2 at 3.52 Å) and 3 Bi (2 at 3.23 and 1 at 3.53 Å)", "Ga": "2 Ga at 2.68 Å, 7 In at 2.86 to 3.36 Å and 1 Bi at 3.57 Å", "Bi": "9 In at 3.15 to 3.53 Å and 1 Ga at 3.57 Å"}, "lowest_mixture_of_other_formulas": [{"formula": "InBi", "space_group": "F-43m", "share_of_atoms": 0.4, "formation_energy_eV_per_atom": -0.04, "structure_is_from": "the Materials Project"}, {"formula": "In", "share_of_atoms": 0.4}, {"formula": "Ga", "share_of_atoms": 0.2}], "energy_above_that_mixture_meV_per_atom": 58, "lower_form_from_a_second_start": {"space_group": "P2_1/m", "cell": {"a": 7.384, "b": 5.293, "c": 7.308, "beta": 105.6}, "sites": [["In", "2e", 0.1029, 0.25, 0.4181], ["In", "2e", 0.3515, 0.25, 0.8583], ["In", "2e", 0.7274, 0.25, 0.8249], ["Ga", "2e", 1.0867, 0.25, 0.044], ["Bi", "2e", 0.687, 0.25, 0.4012]]}}, "structure": {"cell": {"a": 7.502, "b": 4.381, "c": 8.404, "beta": 106.06}, "sites": [["In", "2e", 0.097, 0.25, 0.4316], ["In", "2e", 0.3081, 0.25, 0.9489], ["In", "2e", 0.7075, 0.25, 0.7278], ["Ga", "2e", 0.965, 0.25, 0.0782], ["Bi", "2e", 0.6154, 0.25, 0.293]], "relaxed_in": "r²SCAN+rVV10", "before_relaxation": {"source": "a calculated one from the Alexandria database", "space_group": "P2_1/m", "cell": {"a": 7.052, "b": 4.887, "c": 8.631, "beta": 109.45}, "sites": [["In", "2e", 0.141, 0.25, 0.4322], ["In", "2e", 0.3162, 0.25, 0.9323], ["In", "2e", 0.6868, 0.25, 0.7368], ["Ga", "2e", 0.9731, 0.25, 0.0764], ["Bi", "2e", 0.6489, 0.25, 0.3207]]}}, "notes_on_the_results": {"notes": ["Started from a learned potential's guess instead, DFT relaxes the crystal into another form, with space group P2_1/m and 27.51 Å³ per atom, which is 14 meV per atom lower, and which the energy above the hull doesn't count.", "Neighbours in that form: In1 has 1 Ga at 2.70 Å, 3 Bi (1 at 3.04 and 2 at 3.17 Å) and 3 In (1 at 3.25 and 2 at 3.42 Å). In2 has 1 Ga at 2.66 Å, 2 In at 2.85 and 3.25 Å and 2 Bi at 3.22 Å. In3 has 3 Ga (1 at 2.71 and 2 at 3.02 Å), 1 In at 2.85 Å and 1 Bi at 3.03 Å. Ga has 5 In at 2.66 to 3.02 Å and 2 Ga at 2.94 Å. Bi has 6 In at 3.03 to 3.22 Å.", "The other values and the later notes are of the crystal, and not of that form.", "The InBi in the mixture lies 13 meV per atom below a measured form, which is in space group P4/nmm (COD 9008957).", "No moments survive from a start with parallel spins."], "on_the_method": {"known_error": "On compounds with a large volume per atom in our tests, it missed measured formation enthalpies by 0.06 eV per atom and volumes by 1.7% on average. Its competing phases and elements may have used any of our builds. Put on one zero, their energies agreed within 0.13 meV per atom in nine of ten, but about one magnetic run in fifty ended in another state."}}, "run_times": {"relaxation_and_ground_state": ["The learned potential PET-MAD, first guess at the structure, which DFT may not use (10 atoms): 17 s on 4 vCPUs (AMD EPYC).", "r²SCAN+rVV10 single point, 4 runs (10 atoms): from 13 s (120 k-points, light settings) to 19 s (36 k-points, spin-polarised) on 4 vCPUs (AMD EPYC), summing to 64 s.", "r²SCAN+rVV10 single point, 4 runs (10 atoms): from 9 s (120 k-points, spin-polarised, light settings) to 12 s (336 k-points) on 16 vCPUs (AMD EPYC), summing to 42 s.", "r²SCAN+rVV10 relaxation, 5 runs (10 atoms): from 7 s (60 k-points, 2 steps) to 24 s (336 k-points, 6 steps) on 16 vCPUs (AMD EPYC), summing to 88 s.", "r²SCAN+rVV10 single point with band energies (10 atoms, 168 k-points, bands at 251 k-points): 16 s on 16 vCPUs (AMD EPYC).", "r²SCAN+rVV10 single point with density of states (10 atoms, 72 k-points, 576-point k-mesh for the density of states): 14 s on 16 vCPUs (AMD EPYC).", "r²SCAN+rVV10+SOC single point with density of states (10 atoms, 72 k-points, 576-point k-mesh for the density of states): 36 s on 16 vCPUs (AMD EPYC).", "Together these used 58 vCPU-minutes."]}}